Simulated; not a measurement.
{"film": "Ni2Si", "face": "δ-Ni₂Si(100)", "precursor": "Ni(CO)4", "co_reactants": ["SiH4", "H2"], "about": "A calculated cycle of thermal atomic layer deposition (ALD), in growth on one face of the film itself, so it says nothing of nucleation on another material. Its values are calculated, and use a measurement only where they say so. The precursor and the process may never have been tried, and volatility wasn't calculated. * marks an adsorbed species, (g) a gas and (s) a solid. Formulas show which atoms are joined, and no multiple bonds.", "caveat": "In rev-vdW-DF2's tests of this slab with Cl, CO and an adatom, a finer k-mesh than the energies' moved an energy of adsorption by up to 0.007 eV (0.5%), a wider cell (where the site was the same) by 0.009 eV (0.7%), and more held layers by 0.07 eV (5.0%), where the percentages are of those energies' mean size. The film is taken to be this form of the crystal, though it may grow in another, or be amorphous.", "series": ["Thermal ALD on δ-Ni₂Si(100) with SiH4 and then H2, in which the metal's precursor changes", "Thermal ALD on δ-Ni₂Si(100) from Ni(CO)4, in which the co-reactant changes", "Thermal ALD from Ni(CO)4 and SiH4 and then H2, in which the film or its face changes"], "conditions": "Ni(CO)4 at 10 Pa for 2 s, then SiH4 at 100 Pa for 10 s, then H2 at 100 Pa for 10 s, each followed by 5 s in vacuum.", "method": {"slab": "The slab was cut from the crystal at rev-vdW-DF2's lattice (a = 5.016, b = 3.715, c = 7.040 Å), and is 6.9 Å thick, with its lowest 44% of atoms held and Ni outermost. In rev-vdW-DF2 it had the lowest surface energy, by only 1 to 3%, of 57 endings of 9 low-index faces that aren't polar, each in its smallest cell, at chemical potentials midway between those of the film's equilibria with its two neighbouring solids.", "dft": "Plane-wave PAW DFT in our DFT code. Each adsorbed fragment and each step was calculated alone on a slab about 11 to 14 Å wide. Learned potentials proposed poses and paths, and rev-vdW-DF2 gave the structures and the adsorbates' harmonic vibrations. r²SCAN+rVV10, optB88-vdW and RPBE are single points on those. optB88-vdW is close kin to rev-vdW-DF2, so their agreement shows little. RPBE has no dispersion, and can leave a molecule unbound on those structures, which acts as a false barrier to its landing, so its kinetics means little for bulky precursors.", "network": "The steps were listed by rule: the loss of each ligand, the scissions of small fragments, chosen transfers of H and of ligands, and the ways to volatile products. A step outside that list may be faster. A metal complex or silane that any of our cycles doses is taken only in the pose in which it lands, even where a step makes it on the face. Some have a form that is lower by 0.2 to about 2 eV, so such a step can be far too slow. No step here joins C* to C2*, which can matter. ", "rates": "Harmonic transition-state theory, on the adsorbates' own modes less a saddle's lowest, with those under 50 cm⁻¹ raised to that, and ideal gases with their full entropy. There's no tunnelling, and equivalent paths count once. Diffusion and a molecule's landing in its adsorbed state are assumed to have no barrier. An atom joins or leaves a solid, with no barrier, as a bare adatom. On a flat face a lone one usually lies well above the solid, so the last ligand may leave more easily at a real step or island. A metal atom can also do so with one of the face's O, as at a kink, and in a further run with one halogen. Either can give etching, which may or may not be real. Where DFT's layers of a compound film's own elements, or of Al or Zn, gather into islands, atoms also pass straight between those and the solids, which can speed etching as well as growth, though a step's values are a lone adatom's. Other atoms first have to leave theirs.", "simulation": "Our own mean-field rate equations, with 15 sites a nm² and nothing fitted to measurements, ran from the clean face for up to 100 cycles. Residues can go on building up for thousands, so even a growth that isn't marked as still changing may later fall, or stop. By-products never return, one with a metal, Si or B but no C or H leaves no faster than its vapour pressure in that functional allows (where it isn't also a reactant, and the calculated solids and 100 Pa of O2 can make it up; RPBE's is often many powers of ten above the others', and can give false etching), and the face keeps its structure. In a cycle, residues stay on top and block the face, and a solid that their chemical potentials favour is only noted. The precursor was also run by itself, on the steps that all its cycles on this face share, and once more with its metal's carbides, nitrides, oxides and phosphides free to grow and one atomic layer of the film within reach. Any carbon of its own can also become graphite, with no barrier, in a third such run, and in no other. In those three its own O, and its N except on a nitride, are crowded as its other fragments are. No other solid has a surface of its own, so the model can miss the growth of an oxide that ends a real window. The cycles ended sooner only where they repeated exactly, or were very slow to integrate. Any others are marked as still changing if their deposit varied by over 5% plus 0.005 atoms a nm² in the last 30, unless they swing. A swing's mean can depend on the time steps. The metal and each calculated compound of the film's two elements can grow, with no barrier to nucleation or to mixing, though a bare metal atom reaches a compound only through its pure solid, and one atomic layer of the earlier film can react in each cycle, or in the whole of a reactant's run by itself. Many windows rest on that depth. Si or B that nothing takes up stays adsorbed, so its dose limits itself by assumption. Bare foreign adatoms that are under 1e-20 a site name no solid, unless the face also holds islands of them, or bare carbon chains.", "crowding": "A fragment's binding weakens as in DFT's layers of it, or of one with the same two or more atoms other than H, and steeply beyond the densest, which a small cell can make too sharp for a large ligand. Any other, and NH3, is raised by the layer's spreading pressure times its van der Waals footprint, and if it's volatile by at most its binding. Any attraction in DFT's layers is left out, unless single atoms gather into islands. A gas with a calculated vapour pressure counts as volatile above 1e-4 Pa, a sharp switch that can itself start or stop the growth. Only this cycle's own layers lend their curves, so another cycle on this face may crowd the same fragment differently. A molecule that may lie on top of the layer takes almost no room, so one that evaporates slowly can pile up past a layer. A metal complex's saddle is raised as its reactants are, and any other by the mean of its two sides. There are no hydrogen bonds between unlike species, so NH3 and H2O are hindered too much. In 5678 of our rev-vdW-DF2 calculations of a fragment or a saddle in a layer of another, made after this rule was chosen, the mean rise was 0.52 eV, and 0.80 eV by this rule, whose mean error was 0.50 eV (77% of the rises' mean size). 40% of those layers were of O, CO, Cl or F, and 75% on pure metals. A full layer can jam, since a step's products need their whole size in it, which can give a false lack of growth. Growth can be very sensitive to those sizes: making one residue 7% smaller cut one cycle's a hundredfold, and giving fragments that differ only in H their own sizes, in place of one, moved some onsets by over 200 K, in several functionals alike. The model also assumes that H crowds only H, that bare metal atoms crowd only each other, that a co-reactant's own O, N, halogen, Si, B, Al or Zn species crowd only each other (but for O beside a halide or oxide precursor), and that all the rest crowd each other. In DFT's layers those groups do crowd each other. The assumption stands in for a real layer's defects and for reactions on top of it, so the groups' amounts can add up to more than a real face holds. One further run has a single group."}, "checks_against_measurements": ["This model missed our pass mark against published processes (70% of each outcome right, and temperatures within 50 K, better than guessing their median and 75% in order). So did an earlier version, whose cases guided its changes. It ran at its own doses, on flat faces, and is fitted to no case, but wasn't built blind to any. Growth counted, self-limited or not, at any temperature that the paper tried, unless one foreign solid stayed favoured. The figures are rev-vdW-DF2's. Its new cases are too few for a pass. Of 6 processes that grew the metal, it grew it in 3, but all of those are just old cases with one more dose. In 6 that grew an oxide or a nitride, it grew no metal, but nothing else either. For 7 precursors, its temperatures of decomposition were a mean 219 K from the published ones (42% of the absolute temperature; +162 K with its sign), or 120 K (23%; +40 K) if their carbon can become graphite, against 85 K for guessing their median. Many of the published ones are only upper bounds, and one is disputed. On the old cases, which are no test of the changes, it grew the metal in 19 of the 24 that did (RPBE in 4, and rev-vdW-DF2 in 2 if every adsorbate crowds every other), and wrongly in 3 of the 11 that didn't. It was off by 78 K (16%; +58 K) in 18 lowest reported temperatures of growth, against 47 K for guessing, and by 267 K (50%; +255 K) in 8 of decomposition, or 126 K (24%; +37 K) with graphite, against 86 K. Temperatures outside 50 to 650 °C count as those ends, and without graphite 9 of the 15 precursors didn't decompose below 650 °C. Most of the processes that grew the metal burn the ligands of Ru, Rh or Ir, and none confirms the model's growth from a chloride, or of a silicide or an aluminide.", "Against the tabulated enthalpies of 26 whole reactions of 12 precursors (halides, carbonyls and RuO₄), for each molecule of precursor, the mean absolute error was 1.57 eV (47% of the mean size) in rev-vdW-DF2, 1.59 (47%) in r²SCAN+rVV10, 1.94 (57%) in optB88-vdW and 1.76 (52%) in RPBE. Every one was too far uphill in every method, so the methods' spread doesn't show this error. VASP repeated three of them in all but RPBE, and was a further 0.05 to 0.36 eV uphill (2% to 13% of the error). In rev-vdW-DF2, 93 differences between them of over 0.3 eV (5.1 on average) were 15% off, and 95% had the right sign. So rev-vdW-DF2 missed our pass mark (0.5 eV and 15%). For 3 that burn two precursors' ligands, the mean absolute error was 5.53 eV (8.9% of the mean size) in rev-vdW-DF2, 4.46 (7.1%) in r²SCAN+rVV10, 5.67 (9.1%) in optB88-vdW and 4.88 (7.8%) in RPBE. So rev-vdW-DF2 missed our pass mark (the same).", "Against 15 barriers of small molecules on Ru, Rh, Ir and NiAl, derived from measurements (three are those of functionals that match molecular beams, one of them RPBE), the mean absolute error was 0.41 eV (46% of the mean size) in rev-vdW-DF2, 0.50 (55%) in r²SCAN+rVV10, 0.35 (39%) in optB88-vdW and 0.16 (18%) in RPBE. On average rev-vdW-DF2 put the 7 from the gas 0.56 eV (77%) too low, the 5 splittings on the surface 0.29 eV (31%) too low and the 3 recombinations 0.28 eV (22%) too high. In rev-vdW-DF2, 29 differences between them of over 0.2 eV (0.87 on average) were 58% off, and 86% had the right sign. So rev-vdW-DF2 missed our pass mark (0.2 eV and 25%, with differences under 50% off and 85% right in sign). RPBE met it. Trends between faces are barely tested. No measured case had a halogen, a precursor or a large ligand, or was on Mo or a silicide.", "Against 9 binding energies of H, O and small molecules on Ru, Rh and Ir, derived from measurements, the mean absolute error was 0.33 eV (29% of the mean size) in rev-vdW-DF2, 0.49 (43%) in r²SCAN+rVV10, 0.33 (29%) in optB88-vdW and 0.29 (25%) in RPBE. In rev-vdW-DF2, all of them were too strong. RPBE's error is mostly that of NH₃ and two alkanes, which it binds too weakly or not at all. In rev-vdW-DF2, 7 differences between them of over 0.2 eV (0.61 on average) were 25% off, and 100% had the right sign. So rev-vdW-DF2 missed our pass mark (0.2 eV and 25%, with differences under 50% off and 85% right in sign). Trends between faces are barely tested. No measured case had a halogen, a precursor or a large ligand, or was on Mo or a compound."], "this_network": {"fragments": 41, "steps": {"with a saddle": 59, "with no saddle on their lowest proposed path": 1}, "layers": 14}, "how_steps_are_given": "Each functional's list is the reaction energy and the barrier (electronic, in eV), and log10 of the rate constant per second at 200, 300 and 400 °C. All are for the bare face, and count from reactants that lie apart, so crowding changes them. A rate is the constant times each reactant's coverage, and a landing's is for one site at its dose's pressure. The bonds and the prefactor are rev-vdW-DF2's, and the prefactor goes with the electronic barrier at 300 °C. The lists of fastest steps rank only scissions, chosen transfers and desorption, and not additions or most other reverse steps, which may be faster.", "cycle": {"simulation": "rev-vdW-DF2's at 50 °C", "outcome": "unlimited growth, off the film's composition, with solid SiO2 favoured", "its last cycle's balance for each Ni atom, to two figures, without traces but with side reactions, which an endless supply of gas can make huge": "Ni(CO)4(g) + 2 SiH4(g) → NiSi2(s) + 4 CO(g) + 4 H2(g)", "route": "One closed route along that cycle's net flows, for one unit of NiSi2. Others run beside it, so its net reaction needn't be the balance. On balance this route takes up no H2.", "net": {"reaction": "Ni(CO)4(g) + 2 SiH4(g) → NiSi2(s) + 4 CO(g) + 4 H2(g)", "electronic energy, and free energy at 200, 300 and 400 °C with each gas at 1 bar, in eV": {"rev-vdW-DF2": [1.41, -1.78, -2.38, -2.99], "r²SCAN+rVV10": [1.53, -1.66, -2.26, -2.87], "optB88-vdW": [1.64, -1.55, -2.15, -2.76], "RPBE": [1.7, -1.5, -2.1, -2.7]}, "agreement": "The functionals agree on the sign at 300 °C, where they differ by up to 0.28 eV, or 13% of its mean size.", "by_other_methods": {"about": "Enthalpy at 298 K, partly from measurement. The gases and the solid's free atoms are in each method, in Gaussians, with rev-vdW-DF2's vibrations. The atoms condense by their elements' measured enthalpies of sublimation (CRC Handbook, 2000), and a compound forms from its elements in rev-vdW-DF2. It has no spin–orbit coupling, whose lowering of a heavy atom would put deposition further downhill. No rate or simulation uses it. Against the tabulated enthalpies of 12 reductions of gaseous halides and oxides by H₂, the mean absolute error was 0.46 eV (20% of the mean size) in ωB97M-V, 0.55 (23%) in ωB97M(2) and 0.35 (15%) in CCSD(T). So ωB97M-V missed our pass mark (0.5 eV and 15%). On the 26 reactions by which the slabs' methods were checked, the mean absolute error was 0.72 eV (21% of the mean size) in ωB97M-V, 0.85 (25%) in ωB97M(2) and 0.32 (9.4%) in CCSD(T). On the 3 that burn ligands, the mean absolute error was 1.68 eV (2.7% of the mean size) in ωB97M-V, 1.68 (2.7%) in ωB97M(2) and 0.32 (2.1%) in CCSD(T) (on the 1 that gave a value). No scored case had Rh or Ir. The double hybrid ωB97M(2) can break down on Ni and Co complexes: it gives 4.0 eV for Ni(CO)4 → Ni + 4 CO, over twice CCSD(T)'s 1.9. No scored case had Co.", "enthalpy_at_25_°C_eV": {"CCSD(T)": 0.23, "ωB97M-V": -0.6, "ωB97M(2)": 2.59}}}, "doses": [{"dose": "Ni(CO)4", "sum": "Ni(CO)4(g) → Ni(s) + 4 CO(g)", "steps": [{"step": "Ni(CO)4(g) → Ni(CO)4*", "rev-vdW-DF2": [-2.02, 0.0, 3.8, 3.7, 3.7], "r²SCAN+rVV10": [-2.21, 0.0, 3.8, 3.7, 3.7], "optB88-vdW": [-2.09, 0.0, 3.8, 3.7, 3.7], "RPBE": [-0.99, 0.0, 3.8, 3.7, 3.7]}, {"step": "Ni(CO)4* → Ni(CO)3* + CO*, with no saddle by assumption", "note": "Many starts of Ni(CO)4* fell apart as they relaxed on the learned potential PET-MAD, so the simulation lets it split and rejoin with no saddle, beside any path that has one. DFT didn't test that.", "reaction_energy_eV": {"rev-vdW-DF2": -1.9, "r²SCAN+rVV10": -2.14, "optB88-vdW": -1.71, "RPBE": -1.65}}, {"step": "Ni(CO)3* → Ni(CO)2* + CO*", "rev-vdW-DF2": [-0.22, 0.37, 9.1, 9.8, 10.3], "r²SCAN+rVV10": [-0.23, 0.46, 8.2, 9.1, 9.7], "optB88-vdW": [-0.18, 0.33, 9.6, 10.2, 10.7], "RPBE": [-0.34, 0.28, 10.2, 10.7, 11.1], "bonds_at_the_saddle": "Ni–C 3.56 Å", "log10_prefactor": 13.1}, {"step": "Ni(CO)2* → Ni(CO)* + CO*", "rev-vdW-DF2": [-0.34, 0.15, 11.5, 11.8, 12.0], "r²SCAN+rVV10": [-0.34, 0.14, 11.5, 11.8, 12.0], "optB88-vdW": [-0.42, 0.08, 12.2, 12.4, 12.5], "RPBE": [-0.48, 0.09, 12.1, 12.3, 12.4], "bonds_at_the_saddle": "Ni–C 2.24 Å", "log10_prefactor": 13.1}, {"step": "Ni(CO)* → Ni* + CO*", "rev-vdW-DF2": [0.04, 0.47, 7.5, 8.4, 9.0], "r²SCAN+rVV10": [0.05, 0.45, 7.8, 8.7, 9.2], "optB88-vdW": [0.04, 0.52, 7.0, 8.0, 8.7], "RPBE": [0.02, 0.52, 7.1, 8.1, 8.7], "bonds_at_the_saddle": "Ni–C 2.55 Å", "log10_prefactor": 12.6}, {"step": "CO* → CO(g)", "times": "4", "rev-vdW-DF2": [1.84, 1.84, -3.3, 0.0, 2.2], "r²SCAN+rVV10": [2.01, 2.01, -5.1, -1.6, 0.9], "optB88-vdW": [1.78, 1.78, -2.7, 0.4, 2.6], "RPBE": [1.5, 1.5, 0.3, 2.9, 4.7], "log10_prefactor": 16.1}, {"step": "Ni* → Ni(s)", "reaction_energy_eV": {"rev-vdW-DF2": -0.06, "r²SCAN+rVV10": -0.2, "optB88-vdW": -0.02, "RPBE": 0.08}}]}, {"dose": "SiH4", "sum": "Ni(s) + 2 SiH4(g) → NiSi2(s) + 4 H2(g)", "steps": [{"step": "SiH4(g) → SiH4*", "times": "2", "rev-vdW-DF2": [-1.7, 0.0, 5.2, 5.1, 5.1], "r²SCAN+rVV10": [-2.01, 0.0, 5.2, 5.1, 5.1], "optB88-vdW": [-1.55, 0.0, 5.2, 5.1, 5.1], "RPBE": [-1.1, 0.0, 5.2, 5.1, 5.1]}, {"step": "SiH4* → SiH3* + H*", "times": "2", "rev-vdW-DF2": [-0.44, 0.1, 12.1, 12.2, 12.3], "r²SCAN+rVV10": [-0.53, 0.15, 11.6, 11.8, 12.0], "optB88-vdW": [-0.3, 0.09, 12.2, 12.3, 12.4], "RPBE": [-0.38, 0.02, 13.0, 13.0, 13.0], "bonds_at_the_saddle": "Si–H 2.10 Å", "log10_prefactor": 13.1}, {"step": "SiH3* → SiH2* + H*", "times": "2", "rev-vdW-DF2": [0.37, 0.37, 9.9, 10.5, 11.0], "r²SCAN+rVV10": [0.43, 0.43, 9.4, 10.1, 10.7], "optB88-vdW": [0.39, 0.41, 9.6, 10.3, 10.8], "RPBE": [0.35, 0.37, 9.9, 10.5, 11.0], "bonds_at_the_saddle": "Si–H 2.37 Å", "log10_prefactor": 13.8}, {"step": "SiH2* → SiH* + H*", "times": "2", "rev-vdW-DF2": [0.03, 0.34, 10.3, 10.8, 11.2], "r²SCAN+rVV10": [0.02, 0.41, 9.5, 10.2, 10.7], "optB88-vdW": [0.06, 0.37, 9.9, 10.5, 10.9], "RPBE": [-0.06, 0.3, 10.6, 11.1, 11.5], "bonds_at_the_saddle": "Si–H 2.30 Å", "log10_prefactor": 13.8}, {"step": "SiH* → Si* + H*", "times": "2", "rev-vdW-DF2": [-0.02, 0.22, 11.4, 11.7, 12.0], "r²SCAN+rVV10": [0.17, 0.29, 10.7, 11.1, 11.5], "optB88-vdW": [0.01, 0.29, 10.7, 11.2, 11.5], "RPBE": [-0.05, 0.37, 9.9, 10.5, 10.9], "bonds_at_the_saddle": "Si–H 1.91 Å", "log10_prefactor": 13.7}, {"step": "2 Ni(s) + Si* → Ni2Si(s)", "times": "1/2", "reaction_energy_eV": {"rev-vdW-DF2": -1.16, "r²SCAN+rVV10": -1.23, "optB88-vdW": -1.06, "RPBE": -1.04}}, {"step": "Ni2Si(s) + Si* → 2 NiSi(s)", "times": "1/2", "reaction_energy_eV": {"rev-vdW-DF2": 0.07, "r²SCAN+rVV10": 0.05, "optB88-vdW": 0.05, "RPBE": 0.2}}, {"step": "NiSi(s) + Si* → NiSi2(s)", "reaction_energy_eV": {"rev-vdW-DF2": 0.44, "r²SCAN+rVV10": 0.28, "optB88-vdW": 0.45, "RPBE": 0.49}}, {"step": "2 H* → H2*", "times": "4", "rev-vdW-DF2": [-0.04, 0.4, 9.3, 10.1, 10.7], "r²SCAN+rVV10": [-0.05, 0.37, 9.7, 10.4, 10.9], "optB88-vdW": [-0.09, 0.4, 9.4, 10.2, 10.7], "RPBE": [-0.01, 0.47, 8.7, 9.6, 10.2], "bonds_at_the_saddle": "H–H 1.59 Å", "log10_prefactor": 13.7}, {"step": "H2* → H2(g)", "times": "4", "rev-vdW-DF2": [0.58, 0.58, 9.0, 9.9, 10.6], "r²SCAN+rVV10": [0.73, 0.73, 7.4, 8.6, 9.5], "optB88-vdW": [0.52, 0.52, 9.7, 10.5, 11.1], "RPBE": [0.37, 0.37, 11.2, 11.7, 12.1], "log10_prefactor": 15.0}]}]}, "competing_reactions": {"fastest_steps_of_each_reactant_and_ligand": {"Ni(CO)4*": [{"step": "Ni(CO)4* → Ni(CO)3* + CO*", "note": "Its lowest proposed path had no saddle. Any further barrier is the height of a pose on that path over the lowest one.", "rev-vdW-DF2": [-1.9, 0.08, 11.2, 11.3, 11.4], "r²SCAN+rVV10": [-2.14, 0.0, 12.8, 12.6, 12.5], "optB88-vdW": [-1.71, 0.21, 9.9, 10.2, 10.5], "RPBE": [-1.65, 0.41, 7.7, 8.4, 8.9], "log10_prefactor": 12.0}, {"step": "Ni(CO)4* → Ni(CO)4(g)", "rev-vdW-DF2": [2.02, 2.02, -4.0, -0.4, 2.1], "r²SCAN+rVV10": [2.21, 2.21, -6.0, -2.0, 0.7], "optB88-vdW": [2.09, 2.09, -4.6, -0.9, 1.7], "RPBE": [0.99, 0.99, 7.1, 8.7, 9.9], "log10_prefactor": 17.4}], "SiH4*": [{"step": "SiH4* → SiH3* + H*", "values": "as above"}, {"step": "SiH4* → SiH4(g)", "rev-vdW-DF2": [1.7, 1.7, -2.0, 1.0, 3.2], "r²SCAN+rVV10": [2.01, 2.01, -5.3, -1.7, 0.8], "optB88-vdW": [1.55, 1.55, -0.4, 2.4, 4.3], "RPBE": [1.1, 1.1, 4.4, 6.3, 7.6], "log10_prefactor": 16.0}], "H2*": [{"step": "H2* → 2 H*", "rev-vdW-DF2": [0.04, 0.44, 9.3, 10.0, 10.5], "r²SCAN+rVV10": [0.05, 0.41, 9.6, 10.2, 10.7], "optB88-vdW": [0.09, 0.48, 8.9, 9.6, 10.2], "RPBE": [0.01, 0.48, 8.9, 9.7, 10.2], "bonds_at_the_saddle": "H–H 1.59 Å", "log10_prefactor": 13.9}, {"step": "H2* → H2(g)", "values": "as above"}], "CO*": [{"step": "CO* → CO(g)", "values": "as above"}, {"step": "CO* → C* + O*", "rev-vdW-DF2": [1.3, 2.29, -12.4, -8.3, -5.4], "r²SCAN+rVV10": [1.13, 2.31, -12.7, -8.5, -5.5], "optB88-vdW": [1.38, 2.23, -11.8, -7.8, -4.9], "RPBE": [1.65, 2.73, -17.1, -12.2, -8.7], "bonds_at_the_saddle": "C–O 1.96 Å", "log10_prefactor": 11.9}]}, "the_precursor_alone": {"about": "One dose and purge of the precursor on the clean face at 400 °C, in rev-vdW-DF2's simulation.", "gases_given_off_less_taken_up_per_nm2": {"CO(g)": 620000, "Ni(CO)4(g)": -160000}, "left_on_each_nm2": {"Ni*": 3.9}, "one_of_its_routes": "Ni(CO)4(g) → Ni(s) + 4 CO(g)", "steps": [{"step": "Ni(CO)4(g) → Ni(CO)4*", "values": "as above"}, {"step": "Ni(CO)4* → Ni(CO)3* + CO*, with no saddle by assumption", "values": "as above"}, {"step": "Ni(CO)3* → Ni(CO)2* + CO*", "values": "as above"}, {"step": "Ni(CO)2* → Ni(CO)* + CO*", "values": "as above"}, {"step": "Ni(CO)* → Ni* + CO*", "values": "as above"}, {"step": "CO* → CO(g)", "times": "4", "values": "as above"}, {"step": "Ni* → Ni(s)", "values": "as above"}]}, "by_thermodynamics": {"about": "Each reactant's most favourable overall reaction by itself or with the film, whatever its rate, among the calculated solids and this network's gases, by rev-vdW-DF2's free energy at 300 °C.", "Ni(CO)4": {"reaction": "74/7 Ni2Si(s) + Ni(CO)4(g) → 5/7 Ni31Si12(s) + 2 SiO2(s) + 4 C(s)", "electronic energy, and free energy at 200, 300 and 400 °C with each gas at 1 bar, in eV": {"rev-vdW-DF2": [-9.59, -7.83, -7.49, -7.15], "r²SCAN+rVV10": [-10.55, -8.79, -8.45, -8.11], "optB88-vdW": [-10.3, -8.54, -8.2, -7.86], "RPBE": [-7.11, -5.35, -5.01, -4.67]}, "agreement": "The functionals agree on the sign at 300 °C, where they differ by up to 3.44 eV, or 47% of its mean size."}, "SiH4": {"reaction": "Ni2Si(s) + SiH4(g) → 2 NiSi(s) + 2 H2(g)", "electronic energy, and free energy at 200, 300 and 400 °C with each gas at 1 bar, in eV": {"rev-vdW-DF2": [-0.6, -1.09, -1.18, -1.27], "r²SCAN+rVV10": [-0.51, -1.0, -1.09, -1.19], "optB88-vdW": [-0.48, -0.97, -1.06, -1.16], "RPBE": [-0.32, -0.81, -0.9, -0.99]}, "agreement": "The functionals agree on the sign at 300 °C, where they differ by up to 0.28 eV, or 26% of its mean size."}, "H2": "none"}, "decomposition_in_the_gas": {"method": "Single points in Gaussian bases in our DFT code, on PBE0-D3(BJ) structures, for the single steps that a search with the learned potential OrbMol-v2 found likeliest. Saddles have transition-state theory's rates, and bonds that break without one a ceiling, from rejoining at every collision. The rates are for 10 Pa of the vapour in 100 Pa of N2, and are forward ones alone, so less is lost where the products rejoin. Surfaces, chains and routes of several steps aren't counted, and can be far faster. Against 5 measured rates of silanes' and aluminium alkyls' eliminations at high pressure, the rates were off by a mean factor of 18.1 in ωB97M-V, 19.8 in PBE0-D3(BJ) and 86.0 in r²SCAN-D4. As free-energy barriers, in ωB97M-V, 8 differences between them of over 0.2 eV (0.68 on average) were 29% off, and 100% had the right sign. So ωB97M-V missed our pass mark (tenfold, with differences under 50% off and 85% right in sign). No transition metal's rate was checked, nor the slowing at low pressure. These rates aren't in the simulation.", "Ni(CO)4": {"fastest_at_400_°C": "Ni(CO)4 → Ni(CO)3 + CO", "doubts": ["Some of these results are doubtful; see the notes after them."], "log10 of a ceiling on the calculated channels' forward rate per second at 200, 300 and 400 °C": {"ωB97M-V": [4.4, 5.4, 6.0], "PBE0-D3(BJ)": [3.4, 4.7, 5.5], "r²SCAN-D4": [1.8, 3.6, 4.7], "ωB97M(2)": [0.3, 2.5, 3.9], "CCSD(T)": [2.6, 4.2, 5.1]}, "notes_on_the_results": {"doubts": ["ωB97M-V's energy of Ni(CO)4 → Ni(CO)3 + CO is 29 kJ/mol below CCSD(T)'s 131 (both electronic), so the main value is unsure."]}}, "SiH4": {"fastest_at_400_°C": "SiH4 → SiH2 + H2", "doubts": ["This molecule is one of the check's. At 837 °C and high pressure, ωB97M-V's rate for single molecules is 7.4 times too slow."], "log10 of the calculated channels' forward rate per second at 200, 300 and 400 °C": {"ωB97M-V": [-13.9, -9.4, -6.3], "PBE0-D3(BJ)": [-14.8, -10.2, -6.9], "r²SCAN-D4": [-15.2, -10.5, -7.2], "ωB97M(2)": [-14.9, -10.2, -7.0], "CCSD(T)": [-14.4, -9.8, -6.7]}}, "H2": {"fastest_at_400_°C": "H2 → 2 H", "log10 of a ceiling on the calculated channels' forward rate per second at 200, 300 and 400 °C": {"ωB97M-V": [-39.8, -31.6, -25.8], "PBE0-D3(BJ)": [-38.0, -30.1, -24.5], "r²SCAN-D4": [-39.4, -31.3, -25.6], "ωB97M(2)": [-39.8, -31.6, -25.8], "CCSD(T)": [-40.2, -31.9, -26.1]}}}}, "simulated_growth": {"about": "Simulated every 25 °C. Growth is the metal's atoms a nm² in the last cycle, and counts from 0.15. It's unlimited, as in chemical vapour deposition, if it's over 30 or if a dose of the precursor by itself still deposits over a quarter as much after 200 to 1,900 s of it, on the shared steps, which lack any traps or routes that this cycle's add. That deposit may then still be changing, by tenfold or more. What one reactant deposits otherwise is named at about that share, and etching is a net loss of the metal. Such rates assume an endless supply of gas. Self-limited growth needn't be saturated, since the cycle may clear the residues that stop a reactant by itself. A window is where growth is self-limited, the metal's share of the deposit is within 9 at.% of the film's, the precursor doesn't go on depositing with its residues, and no foreign solid is named. One is named only if it's favoured at the end of every dose (in unlimited growth, of the precursor's), among the elements and the incomplete set of compounds, nearly all binary, that were calculated. The face also has to hold over one atom a nm² of each of its foreign elements, even if only in whole ligands, so a solid may be favoured within a window too. Of several, the one that gains most for each of its atoms is named, though another may be more stable. All four functionals put every checked deposition from a halide, a carbonyl or RuO4 too far uphill, by about half of its enthalpy's mean size, so a lack of growth, or etching, may be false even where they agree.", "doubt": "Any metal from the precursor by itself grows at this compound face's rates, though it would soon cover the face, so such growth may be false. The precursor's carbon has no sink in the model's main runs, so any that stays shuts the face, and limits the growth by assumption. A lack of deposition by the precursor alone, or a window's upper end, is therefore no sign that it's stable. In the other limit, if its carbon can also become graphite with no barrier, which may be too easy, the precursor alone first goes on depositing at 50 °C in rev-vdW-DF2. Only bare C atoms and chains become graphite, so any other fragments can jam the face, and delay that by over 100 K. Near or below the simulated amounts of Si*, DFT's layers rebuild the face or react, so their saturation is unsure, and a real face may go on reacting.", "rev-vdW-DF2": {"outcomes": {"50 to 75 °C": "unlimited growth, off the film's composition, with solid SiO2 favoured", "100 to 650 °C": "unlimited growth, off the film's composition, with solid C favoured"}, "°C": [100, 150, 200, 250, 300, 350, 400], "Ni in a cycle": [1700, 10000, 51000, 150000, 170000, 160000, 160000], "Si in a cycle": [3400, 20000, 100000, 300000, 340000, 320000, 310000], "Ni from the precursor alone, with no sink for its carbon": [1600, 10000, 51000, 150000, 170000, 160000, 160000], "Ni from the precursor alone, if its residues can form solids, and its carbon graphite, with no barrier": [1600, 10000, 51000, 150000, 170000, 160000, 160000], "C left in broken ligands by its first dose": [0, 0, 0, 0, 0, 0, 0]}, "r²SCAN+rVV10": {"outcomes": {"50 to 75 °C": "unlimited growth, off the film's composition, with solid SiO2 favoured", "100 to 650 °C": "unlimited growth, off the film's composition, with solid C favoured"}, "°C": [100, 150, 200, 250, 300, 350, 400], "Ni in a cycle": [690, 4700, 22000, 91000, 160000, 160000, 160000], "Si in a cycle": [1400, 9300, 45000, 180000, 320000, 320000, 310000], "Ni from the precursor alone, with no sink for its carbon": [680, 4600, 22000, 91000, 160000, 160000, 160000], "Ni from the precursor alone, if its residues can form solids, and its carbon graphite, with no barrier": [680, 4600, 22000, 91000, 160000, 160000, 160000], "C left in broken ligands by its first dose": [0, 0, 0, 0, 0, 0, 0]}, "optB88-vdW": {"outcomes": {"50 °C": "unlimited growth, off the film's composition, with solid SiO2 favoured", "75 to 625 °C": "unlimited growth, off the film's composition, with solid C favoured", "650 °C": "unlimited growth, off the film's composition"}, "°C": [100, 150, 200, 250, 300, 350, 400], "Ni in a cycle": [5700, 35000, 130000, 170000, 170000, 160000, 160000], "Si in a cycle": [12000, 70000, 270000, 350000, 340000, 320000, 310000], "Ni from the precursor alone, with no sink for its carbon": [5700, 35000, 130000, 170000, 170000, 160000, 160000], "Ni from the precursor alone, if its residues can form solids, and its carbon graphite, with no barrier": [5700, 35000, 130000, 170000, 170000, 160000, 160000], "C left in broken ligands by its first dose": [0, 0, 0, 0, 0, 0, 0]}, "RPBE": {"outcomes": {"50 to 150 °C": "unlimited growth, off the film's composition; a dose converts or removes nearly all of the main solid within reach, so the amounts may depend on that assumed depth", "175 to 275 °C": "unlimited growth, off the film's composition", "300 to 500 °C": "unlimited growth, off the film's composition, with solid C favoured", "525 to 650 °C": "unlimited growth, off the film's composition"}, "°C": [100, 150, 200, 250, 300, 350, 400], "Ni in a cycle": [130, 400, 1700, 7500, 28000, 84000, 140000], "Si in a cycle": [260, 790, 3500, 15000, 44000, 98000, 150000], "Ni from the precursor alone, with no sink for its carbon": [59, 320, 1700, 7500, 28000, 84000, 140000], "Ni from the precursor alone, if its residues can form solids, and its carbon graphite, with no barrier": [59, 320, 1700, 7500, 28000, 84000, 140000], "C left in broken ligands by its first dose": [0, 0, 0, 0, 0, 0, 0]}, "rev-vdW-DF2, if every adsorbate crowds every other": {"50 to 150 °C": "unlimited growth, off the film's composition", "175 to 575 °C": "unlimited growth, off the film's composition, with solid C favoured", "600 to 650 °C": "unlimited growth, off the film's composition"}}, "one_simulated_cycle": {"about": "Cycle 56 of rev-vdW-DF2's simulation at 50 °C, on each nm². Only the largest amounts are given.", "doses": [{"dose": "Ni(CO)4", "gases_given_off_less_taken_up": {"CO(g)": 740, "Ni(CO)4(g)": -180}, "left_after_its_purge": {"Ni(CO)3*": 2.8, "Ni*": 2.0, "CO*": 0.75, "Ni(CO)*": 0.19}, "change_in_solids": {"Ni(s)": 110, "Ni3Si(s)": 25, "NiSi2(s)": -5.0, "Ni31Si12(s)": 0.043}}, {"dose": "SiH4", "gases_given_off_less_taken_up": {"H2(g)": 740, "SiH4(g)": -370, "CO(g)": 1.7}, "left_after_its_purge": {"Si*": 15, "CO*": 7.7}, "change_in_solids": {"NiSi2(s)": 190, "Ni(s)": -110, "Ni3Si(s)": -25, "Ni31Si12(s)": -0.043}}, {"dose": "H2", "gases_given_off_less_taken_up": {}, "left_after_its_purge": {"Si*": 15, "CO*": 7.7}, "change_in_solids": {}}]}, "simulated_window_up_to_400_°C": {"rev-vdW-DF2": "none", "r²SCAN+rVV10": "none", "optB88-vdW": "none", "RPBE": "none", "agreement": "No functional has one.", "rev-vdW-DF2, if every adsorbate crowds every other": "none"}}